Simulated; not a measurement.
{"material": "amorphous Ti₇₈Zr₂₂ oxide", "nominal_atomic_percent": {"O": 66.67, "Ti": 26.0, "Zr": 7.33}, "how_its_cells_were_made": "The learned potential PET-MAD-S 1.6 cooled 6 melts of about 100 atoms (starting temperature 2900 to 3300 K) at 63 to 74 K/ps, with its pressure corrected to DFT's, to 45% of their starting temperature, and then to 300 K in a few ps. VASP, in r²SCAN+rVV10 without spin, then relaxed each glass's atoms and volume at 0 K. Springs kept the hot anions from pairing. So fast a quench leaves more disorder than a real glass has, and the composition may really crystallise or unmix.", "cells": 6, "density": {"method": "The volume that VASP's r²SCAN+rVV10 gave after the learned potential's quench.", "known_error": "It was 4% from the measured density (root mean square) in 45 oxide glasses and dense films.", "g_per_cm3": 4.3}, "thermal_conductivity": {"method": "Calculated by the harmonic theory of Allen and Feldman, in r²SCAN+rVV10 without spin, by our plane-wave PAW DFT code. That relaxed each cell's atoms again at its volume, to 0.003 eV/Å, and found its force constants by perturbation theory, at 500 eV and Γ. They were interpolated to 4×4×4 wavevectors, with the long-ranged forces of the Born charges. A mode's diffusivity sums its couplings to the others by the heat flux, and we gave that sum's delta function a Gaussian's standard deviation of 1.2 to 1.3 meV, which is four spacings of the lower half of the modes. The modes have Bose–Einstein statistics, and the structure is frozen at every temperature. Anharmonicity, the long free paths of sound waves, any electrons' heat and a film's interfaces are left out.", "known_error": "It usually reads low, and it failed its check on films. For about 55 bulk oxide glasses at room temperature, it gave a median 0.8 of the measured value, and 0.65 to 1.1 for eight in ten. About a quarter of those were measured as diffusivities, which we multiplied by our own heat capacities. For 19 oxide and nitride films the median was 0.8 too, but that range was 0.5 to 1.6, and it predicted the changes between one laboratory's films no better than assuming none. In–Zn and In–Ga–Zn oxides read 0.45 to 0.75, and no oxide of Hf or Zr could be checked. Other temperatures are nearly unchecked, and the cold values can be much lower still, as Si₃N₄'s was at 100 K.", "numerical_tests": "In tests on three to fourteen oxide cells each, other k-points, a higher cutoff or HSE06 moved the value at 300 K by under 2%. Twice the atoms moved Al₂O₃'s by 2%, and SiO₂'s by −1 ± 8%. VASP's force constants, with our own sum, agreed within 3% in two cells.", "cautions": ["Some of these results are doubtful; see the notes after them."], "at_300_k_w_per_m_k": 1.16, "its_standard_error_over_the_cells": 0.02, "by_cell_at_300_k_w_per_m_k": {"1": 1.12, "2": 1.13, "3": 1.18, "4": 1.22, "5": 1.11, "6": 1.18}, "thermal_diffusivity_at_300_k_mm2_per_s": 0.439, "by_temperature_w_per_m_k": {"100 K": 0.515, "150 K": 0.76, "200 K": 0.938, "250 K": 1.07, "300 K": 1.16, "400 K": 1.27, "500 K": 1.34, "600 K": 1.38}, "notes_on_the_results": {"cautions": ["In cells 1, 4 and 5, some interpolated modes away from Γ are imaginary, and are left out.", "In cell 4, halving or doubling the Gaussian changes the value at 100 K by 11%."]}}, "minimum_thermal_conductivity": {"method": "Cahill and Pohl's formula, for comparison, with the speeds of sound from Voigt's averages of VASP's r²SCAN+rVV10 elastic constants. For those a learned potential proposed how the ions follow a strain.", "known_error": "For about 75 oxides and nitrides, the value at 300 K was a median 1.0 times the measured one, and 0.7 to 1.6 for eight in ten. Such cells' Young's moduli average about a fifth under the measured ones, so the speeds are probably a tenth low.", "longitudinal_and_transverse_speeds_km_per_s": [6.49, 3.35], "at_300_k_w_per_m_k": 1.2, "at_high_temperature_w_per_m_k": 1.4}, "thermodynamics": {"method": "Our harmonic sums over the same r²SCAN+rVV10 modes of our DFT code, at constant volume.", "known_error": "They weren't checked against measurements. They leave out anharmonicity, expansion, the glass transition and the configurational entropy.", "heat_capacity_j_per_g_k": {"100 K": 0.219, "150 K": 0.358, "200 K": 0.468, "250 K": 0.552, "300 K": 0.613, "400 K": 0.692, "500 K": 0.737, "600 K": 0.764}, "vibrational_entropy_at_300_k_j_per_k_and_mole_of_atoms": 17.3, "zero_point_energy_mev_per_atom": 73.4}, "vibrations": {"method": "Our sums over the same harmonic r²SCAN+rVV10 modes and Allen–Feldman diffusivities of our DFT code, with the cells pooled. A participation ratio is 1 where all atoms share a mode's energy equally.", "known_error": "They weren't checked against measurements. In four cells of various glasses, VASP's wavenumbers agreed within about 5 cm⁻¹ (root mean square). So small a cell describes the lowest band poorly, and overstates a localised mode's participation ratio.", "columns": ["per cent of the modes", "their mean diffusivity in mm²/s", "per cent of the conductivity at 300 K", "their mean participation ratio at Γ", "per cent of the infrared intensity at Γ, by the Born charges of every cell"], "by_wavenumber_per_cm": {"0 to 50": [0.8, 1.695, 4.3, 0.17, 0.2], "50 to 100": [4.1, 0.708, 9.0, 0.32, 0.7], "100 to 150": [7.3, 0.556, 12.2, 0.36, 2.0], "150 to 200": [8.4, 0.493, 12.2, 0.42, 3.5], "200 to 250": [8.9, 0.463, 11.7, 0.47, 6.6], "250 to 300": [8.9, 0.444, 10.7, 0.47, 9.1], "300 to 350": [8.5, 0.412, 9.0, 0.47, 10.9], "350 to 400": [7.8, 0.388, 7.3, 0.46, 10.6], "400 to 450": [7.8, 0.343, 6.0, 0.44, 10.4], "450 to 500": [7.4, 0.319, 4.9, 0.4, 10.5], "500 to 550": [6.5, 0.3, 3.7, 0.38, 9.7], "550 to 600": [5.7, 0.294, 2.9, 0.35, 8.6], "600 to 650": [4.6, 0.273, 2.0, 0.33, 6.5], "650 to 700": [2.6, 0.258, 0.9, 0.29, 2.4], "700 to 750": [2.7, 0.301, 1.0, 0.32, 2.1], "750 to 800": [2.8, 0.336, 1.0, 0.29, 2.1], "800 to 850": [2.4, 0.311, 0.7, 0.21, 1.8], "850 to 900": [1.8, 0.302, 0.5, 0.15, 1.6], "900 to 950": [0.7, 0.3, 0.2, 0.1, 0.7], "950 to 1000": [0.1, 0.131, 0.0, 0.05, 0.1]}}, "dielectric_response": {"method": "Perturbation theory in r²SCAN+rVV10 by our DFT code, on a shifted 2×2×2 mesh, with the ions' part from the harmonic modes at Γ. One soft mode can dominate that part in a cell, so these are medians over every cell.", "known_error": "These weren't themselves checked against measurements. In 356 oxide cells both constants were a median 2% above those of a method in VASP, whose static constant erred by about 25% against measured oxides. That one was 1.6 to 1.8 times too high for five of nine films with much La or Zr, and only 0.4 to 0.6 of the four highest measured constants, those of Nb₂O₅, SrTa₂O₆, LaLuO₃ and a bismuth borate.", "electronic_dielectric_constant": 5.44, "static_dielectric_constant": 31.6, "mean_born_charges_e": {"O": -2.67, "Ti": 5.27, "Zr": 5.57}}, "run_times": ["r²SCAN+rVV10 relaxation, perturbation theory with a field and Allen–Feldman sums in our DFT code, 6 runs (99 to 102 atoms): 379 to 607 s each on 16 vCPUs (AMD EPYC)."]}